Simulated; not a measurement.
{"formula": "SrAuZnGe2", "space_group": "I-4m2", "property": "relaxed structure and formation energy", "method": {"name": "r²SCAN", "program": "dft", "known_error": "On alloys and other crystals with few anions or none in our tests, it missed measured formation enthalpies by 0.05 eV per atom and volumes by 1.5% on average. Its competing phases and elements may have used one too. Put on one zero, their energies agreed within 0.13 meV per atom in nine of ten, but about one magnetic run in fifty ended in another state."}, "notes": ["A learned potential took the relaxation's first steps, and DFT finished it. No distortion of lower symmetry was looked for, except any that an order of spins or orbitals brings, so the crystal may be unstable against one.", "The values with spin–orbit coupling rest on a further run, with no atom moved. All the others leave it out.", "The hull is built from a list of measured and predicted phases of these elements, in the same method. Most of those were relaxed by a learned potential and then loosely by DFT, which in a few left the potential's cell as it was.", "In our tests the cohesive energies of 22 transition metals missed by 0.4 eV per atom on average, and a compound carries its elements' errors in proportion.", "The states at the Fermi level are averaged over about 0.1 eV.", "The formation energy is relative to fcc Sr (ferromagnetic in r²SCAN, unlike the real metal; the moments lower that metal by about 8 meV per Sr atom), fcc Au, hcp Zn and diamond Ge.", "Our list of phases has no other structure of this formula, so none was compared."], "structure": {"cell": {"a": 4.386, "c": 10.762}, "sites": [["Sr", "2a", 0, 0, 0], ["Au", "2c", 0, 0.5, 0.25], ["Zn", "2d", 0, 0.5, 0.75], ["Ge", "4e", 0, 0, 0.3833]], "relaxed_in": "r²SCAN", "before_relaxation": {"source": "a calculated one from the Alexandria database", "space_group": "I-4m2", "cell": {"a": 4.44, "c": 10.864}, "sites": [["Sr", "2a", 0, 0, 0], ["Au", "2c", 0, 0.5, 0.25], ["Zn", "2d", 0, 0.5, 0.75], ["Ge", "4e", 0, 0, 0.3826]]}}, "values": {"formation_energy_eV_per_atom": -0.487, "energy_above_hull_meV_per_atom": 13, "cohesive_energy_eV_per_atom": 3.38, "band_gap_eV": 0.0, "states_at_fermi_level_per_eV_per_atom": 0.23, "unenhanced_sommerfeld_coefficient_mJ_per_K2_per_mol_of_atoms": 0.54, "density_g_per_cm3": 7.94, "volume_Å3_per_atom": 20.7, "magnetic_order": "none", "formation_energy_with_spin_orbit_eV_per_atom": -0.494, "band_gap_with_spin_orbit_eV": 0.0, "states_at_fermi_level_with_spin_orbit_per_eV_per_atom": 0.23, "dimensions_of_bonding": 3, "is_polar": false, "nearest_neighbours_Å": {"Ge–Ge": 2.51, "Au–Ge": 2.62, "Zn–Ge": 2.62, "Sr–Ge": 3.35}, "neighbours": {"Sr": "8 Ge at 3.35 Å, 4 Au at 3.47 Å and 4 Zn at 3.47 Å", "Au": "4 Ge at 2.62 Å, 4 Zn at 3.10 Å and 4 Sr at 3.47 Å", "Zn": "4 Ge at 2.62 Å, 4 Au at 3.10 Å and 4 Sr at 3.47 Å", "Ge": "1 Ge at 2.51 Å, 2 Au at 2.62 Å, 2 Zn at 2.62 Å and 4 Sr at 3.35 Å"}, "lowest_mixture_of_other_formulas": [{"formula": "Sr2AuGe3", "space_group": "Fmmm", "share_of_atoms": 0.504, "formation_energy_eV_per_atom": -0.722, "structure_is_from": "OQMD"}, {"formula": "SrAu4Zn9", "space_group": "I4/mcm", "share_of_atoms": 0.284, "formation_energy_eV_per_atom": -0.346, "structure_is_by_analogy": true}, {"formula": "Ge", "share_of_atoms": 0.148}, {"formula": "Sr2Au6Zn3", "space_group": "R-3c", "share_of_atoms": 0.064, "formation_energy_eV_per_atom": -0.593, "structure_is_from": "the Materials Project"}], "energy_above_that_mixture_meV_per_atom": 13}, "notes_on_the_results": {"notes": ["No lower state came from starting with parallel spins."]}, "run_times": {"relaxation_and_ground_state": ["The learned potential PET-MAD, first guess at the structure, which DFT may not use (5 atoms): 14 s on 4 vCPUs (AMD EPYC).", "r²SCAN single point, 5 runs (5 atoms): from 8 s (400 k-points, light settings) to 14 s (864 k-points) on 4 vCPUs (AMD EPYC), summing to 58 s.", "r²SCAN relaxation (5 atoms, 400 k-points, 4 steps): 17 s on 4 vCPUs (AMD EPYC).", "r²SCAN single point with band energies (5 atoms, 512 k-points, bands at 184 k-points): 24 s on 4 vCPUs (AMD EPYC).", "r²SCAN single point with density of states (5 atoms, 243 k-points, 1,944-point k-mesh for the density of states): 22 s on 4 vCPUs (AMD EPYC).", "r²SCAN+SOC single point with density of states (5 atoms, 243 k-points, 1,944-point k-mesh for the density of states): 18 s on 16 vCPUs (AMD EPYC).", "Together these used 14 vCPU-minutes."]}}